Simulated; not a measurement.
{"formula": "Ba2SrWO6", "space_group": "C2/m", "property": "point defect", "of": {"defect": "Sr on W's site"}, "method": {"name": "r²SCAN supercell at one k-point, searched from several starting structures in PBEsol, corrected for its size, and set against HSE06's band edges", "program": "VASP 6.6.1, with our DFT code for the band edges and the permittivity, and pydefect 0.10.1 for the correction"}, "notes": ["Charges from +2 to −4 were calculated, in a supercell of 60 atoms whose images lie 10.4 Å apart. There, at one mean-value k-point, away from Γ, VASP relaxed 27 defect structures with PBEsol, and then, with r²SCAN, the best at each charge that the defect held. A relaxation stops, often at its first step in the second functional, once it is predicted to gain under 4 meV more in the first or 8 meV in the second, and that gain is counted. One that runs out of steps may have up to 50 meV left. The size correction (after Kumagai and Oba) uses a static permittivity of 19 to 31 by axis.", "The band edges are HSE06's, by our DFT code, 4.3 eV apart. Aligned by the mean electrostatic potential, HSE06's valence-band top lies 0.72 eV below r²SCAN's, and its conduction-band bottom 0.35 eV above r²SCAN's, whose gap is 3.23 eV with the supercell's settings. These values leave out spin–orbit coupling, which narrows the ground state's gap by 0.02 eV. Unless it is said below, a deep level stays put while those edges move, so its depth changes by that edge's shift.", "Each charge's spin was chosen at a k-point that splits degenerate levels, and in PBEsol unless another came close there, so a higher one may be the true one. Only the nearest neighbours are listed, so longer bonds may be left out.", "The remaining notes are on the crystal's structure and ground state.", "In a wide-gap oxide of Ti, V, Nb, Ta, Mo or W, the gap in r²SCAN is typically 0 to 15% below the measured edge of absorption, by our tests."], "caution": "Some of these results are doubtful; see the notes after them.", "values": {"stable_charges": null, "transition_levels": null}, "structure": {"cell": {"a": 10.444, "b": 6.036, "c": 6.138, "beta": 125.03}, "sites": [["Ba", "4i", 0.2477, 0, 0.7409], ["Sr", "2a", 0, 0, 0], ["W", "2d", 0, 0.5, 0.5], ["O", "4i", 0.2815, 0, 0.2089], ["O", "8j", 0.0404, 0.2749, 0.3233]], "relaxed_in": "r²SCAN", "starting_structure": "a calculated one from the Materials Project"}, "ground_state": {"method": "r²SCAN", "program": "our DFT code", "energy_above_hull_meV_per_atom": 0, "magnetic_order": "none"}, "notes_on_the_results": {"notes": ["The defect's levels aren't settled, since at a charge of 0 a run didn't finish or didn't settle, and at a charge of +2, −1 and −2 the whole cell rearranged. Started from the same rearrangement, the perfect supercell gains nothing that matters in PBEsol, so the rearrangement is the defect's own, and reaches too far for this cell.", "The study goes on without counting those runs of the defect, so none of the numbers below is settled. That leaves no calculated state at a charge of +2, though one there may be stable. It may lie far lower, so any formation energy below may be far too high, and any charge beyond those that were calculated is a guess. As the Fermi level rises through the gap, the defect's charge goes from +1 to −1, then −2, then −3, then −4. (+1/−1) lies 1.65 eV above the valence-band top and 2.65 eV below the conduction-band bottom. It takes more than one electron at once, but there the charge 0 lies 0.05 eV higher, so near that a negative U isn't shown. (−1/−2) lies 1.97 eV above the valence-band top and 2.33 eV below the conduction-band bottom. (−2/−3) isn't settled: it comes out 2.16 eV above the valence-band top and 2.14 eV below the conduction-band bottom, but would move towards the trapped hole's level by as much as that one is too deep. The crossing (−2/−4) doesn't depend on that, and lies 2.40 eV above the valence-band top. (−3/−4) lies 2.65 eV above the valence-band top and 1.65 eV below the conduction-band bottom: its hole traps itself on a pair of O that were 4.68 Å apart. That comes from the closed shell's own orbital, counted from the band edge, which avoids the self-interaction that spreads such a carrier. This level moves with that edge, so HSE06's shift is no part of its depth. But one of the defect's orbitals is on the border between those that move with their band edge and those that don't, which leaves its donor level (between 2.65 and 3.32 eV below the conduction-band bottom) unsettled.", "At a charge of −4, it has 6 O at 2.34 to 2.38 Å, where W had 6 O at 1.93 Å. At a charge of −2, with two unpaired electrons and 72% of the atoms' spin on four O, it has 6 O at 2.30 to 2.38 Å, where W had 6 O at 1.93 Å, and 4 O atoms have moved 0.7 to 0.9 Å off their sites. At a charge of −1, with three unpaired electrons and 87% of the atoms' spin on six O, it has 6 O at 2.26 to 2.33 Å, where W had 6 O at 1.93 Å, and 4 O atoms have moved 0.8 to 0.9 Å off their sites. At a charge of +1, with three unpaired electrons and 84% of the atoms' spin on seven O, it has 6 O at 2.22 to 2.53 Å, where W had 6 O at 1.93 Å, and lies 0.3 Å off the site, and 2 O atoms have moved 1.4 to 1.6 Å off their sites, and two O have formed a bond of 1.39 Å. At a charge of −3 the defect has the trapped hole. It is shared by two O, which close from 4.68 to 4.47 Å and hold 40% of its orbital each.", "Formation energy, not settled: 4.99 eV with the Fermi level in mid-gap (4.01 eV at the valence-band top and −3.09 eV at the conduction-band bottom), under the conditions of growth that favour the defect most, with chemical potentials, counted from the elements at 0 K, of −4.85 eV for Sr and −9.66 eV for W, in equilibrium with O₂ gas at 1000 K and 1 bar, solid BaO from the Materials Project and solid SrO from the Materials Project. Under the conditions that favour it least, it costs 7.47 eV more. Where the energy is below zero, the defect would form until it had moved the Fermi level.", "At a charge of −1 the defect can capture an electron from the conduction-band bottom, which frees 2.33 eV. Its luminescence isn't settled, since its levels aren't, so these numbers are only for information. The atoms then move, by 2.5 amu^½ Å in mass-weighted distance, and give 0.55 eV to phonons, so the emission peaks at 1.78 eV. Of that relaxation, 0.30 eV is the correction for the cell's size, mostly for the ions' polarisation beyond it. The motion and its forces are only those within the cell. By the forces that set off that motion, the phonons' mean energy is 48 meV, and so the Huang–Rhys factor is 11. That makes the band 0.38 eV wide at half its height in the cold, and 0.45 eV at 300 K. The two states' parabolas cross 1.4 eV up, which is the classical barrier to capture without light. Any error in HSE06's gap passes into these energies.", "At a charge of +2, 0, −1 and −2 at least one starting structure didn't settle, or rearranged the whole cell, and is left out.", "These further numbers aren't settled. States at a charge of +2, −1 and −2 aren't counted, since the whole cell rearranged. If they are counted, then by r²SCAN's own states, at +2, +1, 0, −1, −2, −3 and −4, without the trapped one, (+2/−1) lies 1.75 eV above the valence-band top, (−1/−2) lies 2.12 eV below the conduction-band bottom and (−2/−4) lies 1.69 eV below the conduction-band bottom. The formation energy in mid-gap is then 4.56 eV, under the conditions of growth that favour the defect most."], "on_the_method": {"known_error": "This sort of defect wasn't checked systematically, but donors' levels deeper than 0.1 eV were 0.4 eV from measured ones on average, and anion vacancies' 0.6 eV; formation energies were 0.5 eV off for Schottky and Frenkel pairs, nearly all in halides, and a like calculation of neutral oxygen vacancies was 0.8 eV off."}}, "run_times": {"this_property": ["Our DFT code, r²SCAN single point (10 atoms, 4×4×4 k-mesh): 9 s on 4 vCPUs (AMD EPYC).", "Our DFT code, HSE06 single point with band energies (10 atoms, 3×3×3 k-mesh, bands at 5 k-points): 32 s on 16 vCPUs (AMD EPYC).", "Our DFT code, r²SCAN single point with band energies (10 atoms, 5×5×5 k-mesh, bands at 4 k-points): 13 s on 4 vCPUs (AMD EPYC).", "Our DFT code, r²SCAN DFPT Γ-point phonons, permittivity and Born charges with their ground state (10 atoms, 4×4×4 k-mesh, further k-points of its own for the field's response): 24 s on 16 vCPUs (AMD EPYC).", "pydefect, finite-size charge corrections, 43 runs: 2 to 4 s each on 4 vCPUs, summing to 1.7 min.", "Its runs, timed or not, include those on the perfect crystal, and any on an element, but not those behind its hull of competing phases."]}}